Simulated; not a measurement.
{"formula": "La3IrGe3", "space_group": "C2/m", "property": "magnetic ground state among collinear orders", "method": {"name": "r²SCAN", "program": "dft", "known_error": "On metals with no moment on V to Ni or in an f shell in our tests, it told rightly whether a magnet has a net moment or is an antiferromagnet in 4 of 7, gave moments to 7 of 18 that have no magnetic order, and made weak magnets' moments several times too large. Its competing phases and elements may have used any of our builds. Put on one zero, their energies agreed within 0.13 meV per atom in nine of ten, but about one magnetic run in fifty ended in another state."}, "notes": ["The moments are spins alone, and a site's is that within a sphere whose radius is about 0.4 of its atom's shortest bond.", "A label such as La2 counts that element's sites, in the structure's order.", "The values with spin–orbit coupling rest on a further run, with no atom moved and the spins started along c. All the others leave it out.", "The polarisation is averaged over about 0.1 eV.", "r²SCAN can give a metal moments that are too large, or that the real one lacks, and can choose the wrong order."], "caution": "Some of these results are doubtful; see the notes after them.", "structure": {"cell": {"a": 11.35, "b": 4.436, "c": 14.606, "beta": 109.5}, "sites": [["La", "4i", 0.0297, 0, 0.3862], ["La", "4i", 0.1077, 0, 0.9224], ["La", "4i", 0.2447, 0, 0.2343], ["Ir", "4i", 0.2538, 0, 0.6156], ["Ge", "4i", 0.3332, 0, 0.4617], ["Ge", "4i", 0.3968, 0, 0.925], ["Ge", "4i", 0.458, 0, 0.7654]], "relaxed_in": "r²SCAN", "starting_structure": "a calculated one from the Alexandria database"}, "values": {"magnetic_order": "ferromagnetic", "kind_of_order_is_decided_in_this_method": false, "net_moment_μB_per_formula_unit": 0.9, "magnetisation_T": 0.061, "site_moments_μB": {"La2": 0.2, "La3": 0.08}, "spin_polarisation_at_fermi_level_percent": 8, "with_spin_orbit": {"sizes_of_spin_moments_μB": {"La": {"from": 0.02, "to": 0.2}}, "net_spin_moment_μB_per_formula_unit": 0.91}, "without_it_on_the_same_k_points": {"sizes_of_spin_moments_μB": {"La": {"from": 0.02, "to": 0.2}}, "net_spin_moment_μB_per_formula_unit": 0.94}, "list_of_orders": [{"order": "parallel spins", "energy_meV_per_magnetic_atom": 0}, {"order": "spins opposed in none of the La2–La2 pairs at 3.85 Å and all at 11.75 Å", "energy_meV_per_magnetic_atom": 1.6}, {"order": "spins opposed in all of the La2–La2 pairs at 3.85 Å and all at 11.75 Å", "energy_meV_per_magnetic_atom": 10.2}, {"order": "spins opposed in all of the La2–La2 pairs at 3.85 Å and none at 11.75 Å", "energy_meV_per_magnetic_atom": 13.7}]}, "ground_state": {"method": "r²SCAN", "program": "dft", "energy_above_hull_meV_per_atom": 30}, "notes_on_the_results": {"notes": ["By their coarse meshes of k-points, the list's energies can be several meV off.", "The magnetic order is undecided, since the lowest states are too close to rank with confidence. One of them has opposed spins and no net moment, and the values are for another.", "This is the lowest state found from 14 collinear starts. The list's distances and energies, per magnetic atom, are from rougher runs with fewer k-points, on the structure relaxed from parallel spins. With the full k-points, and relaxed only where that promised a gain, the best other state lies 1.3 meV per magnetic atom higher. Most of the moment lies outside the spheres of the atoms that count as magnetic, so these energies aren't couplings between those atoms' spins. The list leaves out the state without moments, which lies at +50. The atoms that count as magnetic here are 1/3 of the La."]}}